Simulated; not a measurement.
{"formula": "SiP2", "space_group": "Pbam", "property": "effective masses", "method": {"name": "r²SCAN+rVV10 without spin–orbit coupling or phonons, as the bare bands' conductivity masses, averaged over each edge's carriers at 300 K", "program": "The DFT code and BoltzTraP2 26.3.1", "known_error": "In our tests against HSE06 with spin–orbit coupling, r²SCAN's mean masses were 8% off for the electrons of 12 semiconductors and 13% off for the holes of nine, which were mostly too light."}, "notes": ["The layers lie in the ac plane.", "A carrier's mass is the harmonic mean over directions.", "The distance to the next band is the least at one k-point, among the states within 0.1 eV of the edge.", "Coordinates of k are in the reciprocal axes of the conventional cell.", "The remaining notes are on the crystal's structure and ground state.", "The gap in r²SCAN+rVV10 is typically 20 to 30% too narrow, by our tests."], "caution": "Some of these results are doubtful; see the notes after them.", "structure": {"cell": {"a": 9.917, "b": 14.535, "c": 3.439}, "sites": [["Si", "4g", 0.093, 0.1505, 0], ["Si", "4h", 0.1895, 0.7661, 0.5], ["P", "4g", 0.1709, 0.2959, 0], ["P", "4g", 0.2277, 0.5529, 0], ["P", "4h", 0.0422, 0.8849, 0.5], ["P", "4h", 0.1109, 0.6145, 0.5]], "relaxed_in": "r²SCAN+rVV10", "starting_structure": "a calculated one from the Materials Project"}, "values": {"electron_mass_mₑ": 0.35, "electron_masses_by_direction_mₑ": {"along c": 0.14, "along b": 1.4, "along a": 1.8}, "electron_mass_within_layers_mₑ": 0.26, "electron_density_of_states_mass_mₑ": 1.1, "effective_density_of_conduction_states_at_300_K_per_cm3": 3e+19, "conduction_bottom_at": "near k = (0.39, 0, 0)", "distance_to_the_next_conduction_band_eV": 0.0, "hole_mass_mₑ": 0.98, "hole_masses_by_direction_mₑ": {"along a": 0.71, "along b": 1.1, "along c": 1.3}, "hole_mass_within_layers_mₑ": 0.92, "hole_density_of_states_mass_mₑ": 1.4, "effective_density_of_valence_states_at_300_K_per_cm3": 4e+19, "valence_top_at": "Γ", "distance_to_the_next_valence_band_eV": 0.0}, "ground_state": {"method": "r²SCAN+rVV10", "program": "dft", "energy_above_hull_meV_per_atom": 23, "magnetic_order": "none"}, "notes_on_the_results": {"notes": ["HSE06 puts the conduction bottom at Γ, so the electrons' masses may differ from these.", "The remaining notes are on the crystal's structure and ground state.", "The crystal lies 23 meV per atom above another structure of this formula, a measured one (COD 8104412) in space group Pa-3, whose strongest bonds, judged by their lengths, form a three-dimensional network."]}, "run_times": {"this_property": ["r²SCAN+rVV10 single point with band energies, 6 runs (24 atoms, 20 k-points): from 8 s (bands at 28 k-points) to 24 s (bands at 320 k-points) on 16 vCPUs (AMD EPYC), summing to 1.7 min.", "r²SCAN+rVV10 single point with band energies (24 atoms, 20 k-points, bands at 1 k-point): 9 s on 4 vCPUs (AMD EPYC).", "BoltzTraP2, band interpolation and Boltzmann transport (24 atoms, 8 bands, 634 irreducible k-points): 9 s on 4 vCPUs (AMD EPYC).", "Together these used 28 vCPU-minutes."]}}